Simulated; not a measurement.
{"formula": "Sr2Ru2Rh3B4", "space_group": "Fmmm", "property": "optical response and colour of a metal", "method": {"name": "r²SCAN", "program": "dft", "known_error": "In our tests on 21 metals, its reflectance near 633 nm missed the measured one by 4 percentage points in the median, but by 19 to 28 in copper, TiN and AuAl₂, and in an earlier test by 38 in VN."}, "notes": ["The spectrum is that of independent particles, without local fields or spin–orbit coupling. The free electrons' damping isn't calculated, but taken as 0.1 eV. The transitions between bands are smeared by 0.1 eV, and their lifetimes, which would smooth peaks and dips, are left out.", "A reflectance is a flat surface's at normal incidence, and the colour is that of its mirror reflection in daylight. They and ε are means over polarisations. The film is free-standing and has that mean ε, and the sunlight is AM1.5G. The sphere is far smaller than the wavelength, and a value for a range is a mean over photon energy.", "The lowest plasmon is taken as the first energy at which ε₁ rises through zero with an ε₂ under 2, or under 5 if that zero is sharp. The strongest peak of energy loss can lie far higher. Over 8 eV ε₁ often grazes zero, so the plasmon can be many eV wide, and another zero could have counted. Its energy hasn't been tested against measurement."], "values": {"unscreened_plasma_energy_of_free_electrons_eV": 3.23, "least_unscreened_plasma_energy_over_polarisations_eV": 2.76, "polarisation_of_plasmon_and_onset": "along c", "lowest_plasmon_eV": 12.91, "interband_onset_eV": null, "reflectance_percent": {"450 nm": 38, "550 nm": 42, "633 nm": 51, "650 nm": 51}, "permittivity_at_633_nm": {"ε1": -0.69, "ε2": 14}, "interband_ε2": {"0.5 eV": 48, "0.75 eV": 30, "1 eV": 18, "1.25 eV": 20, "1.5 eV": 21, "2 eV": 13, "3 eV": 10, "5 eV": 7.4}, "plasmonic_quality_−ε1/ε2_at_633_nm": 0.05, "colour_CIELAB": {"L*": 71, "a*": 7, "b*": 6, "C*": 9}, "sunlight_absorbed_by_an_opaque_piece_percent": 50, "daylight_through_a_10_nm_film_percent": 38, "width_of_hyperbolic_range_eV": 0.0, "absorption_of_a_small_sphere_in_water_um2_per_um3": {"400 to 700 nm": 19, "700 to 1350 nm": 6.7}, "mean_interband_ε2_from_800_to_2500_nm": 25}, "structure": {"cell": {"a": 5.6, "b": 9.998, "c": 11.316}, "sites": [["Sr", "8i", 0, 0, 0.3571], ["Ru", "8f", 0.25, 0.25, 0.25], ["Rh", "4a", 0, 0, 0], ["Rh", "8e", 0.25, 0.25, 0], ["B", "16m", 0, 0.1712, 0.1308]], "relaxed_in": "r²SCAN", "starting_structure": "a calculated one, made by putting other elements into a structure from the Materials Project or the Crystallography Open Database and relaxing it with the learned potential PET-OMat"}, "ground_state": {"method": "r²SCAN", "program": "dft", "energy_above_hull_meV_per_atom": 16, "magnetic_order": "none"}, "notes_on_the_results": {"notes": ["The free electrons' plasma energy is 3.23 eV (3.2 along a, 2.8 along b and 3.6 along c). The plasmon is given for light polarised along c, where the crystal conducts best. That polarisation's ε₁ first rises through zero at 1.20 eV, but with an ε₂ of 16 that is too damped to count as a plasmon. The lowest zero that is sharp, or has little loss, is the plasmon at 12.91 eV.", "For light polarised along c, the ε₂ of the transitions between bands is already over 1 at 0.3 eV, the lowest energy that is looked at, so no onset is given. A clear window, in which it stays under 1 just above the plasmon, is looked for only where the plasmon lies under 5 eV.", "At 633 nm, by axis, ε is −1.4 + 15i along a, −5.2 + 11i along b and 4.6 + 15i along c. Depending on the polarisation, it reflects 51% along a, 56% along b and 45% along c, a contrast of 11 points.", "The absorption of a small sphere of it in water has no strong, clear peak between 0.5 and 5 eV, but rises to 49 μm² per μm³ by 5 eV. The sphere's plasmon needs ε₁ near −3.5 and a small ε₂.", "From 5.39 eV to 8 eV, the highest that is looked at, ε₁ is negative for one polarisation and positive for another, and that is the widest of several such stretches. But to count as hyperbolic it has to be larger in size than ε₂ in both, and no such range is 0.05 eV wide. Within that stretch it comes nearest at 6.56 eV, where ε is −1.5 + 5.5i along a, 2.2 + 5.2i along b and −1.3 + 7.0i along c."]}, "run_times": {"this_property": ["r²SCAN single point with independent-particle optics (11 atoms, 8×8×8 k-mesh, 142 bands, k·p interpolation between the k-points): 2.2 min on 4 vCPUs (AMD EPYC)."]}}